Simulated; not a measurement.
{"formula": "BiCdSe2Br", "space_group": "C2/m", "property": "band gap", "method": {"name": "HSE06, without phonons or spin–orbit coupling, but for the values that name the coupling", "program": "dft", "known_error": "In our tests on 56 compounds of Tl, Pb or Bi, HSE06 without spin–orbit coupling missed the measured gap by 0.5 eV on average, and was usually too wide."}, "notes": ["The change that spin–orbit coupling makes to the gap is from HSE06 made self-consistent with it.", "In our tests on 16 gaps under 4 eV, HSE06 with the coupling was 0.2 eV narrower than measured on average, and it can be 1 eV narrower in an ionic crystal.", "Coordinates of k are in the reciprocal axes of the conventional cell."], "structure": {"cell": {"a": 13.326, "b": 4.122, "c": 9.916, "beta": 90.33}, "sites": [["Bi", "4i", 0.2773, 0, 0.3013], ["Cd", "2a", 0, 0, 0], ["Cd", "2c", 0, 0, 0.5], ["Se", "4i", 0.082, 0, 0.7495], ["Se", "4i", 0.3579, 0, 0.556], ["Br", "4i", 0.3641, 0, 0.9272]], "relaxed_in": "r²SCAN+rVV10", "starting_structure": "a calculated one from the Alexandria database"}, "values": {"band_gap_eV": 2.02, "gap_type": "direct", "valence_top_at": "zone-boundary point k = (1, 0, 0)", "conduction_bottom_at": "zone-boundary point k = (1, 0, 0)", "least_direct_gap_eV": 2.02, "band_gap_with_spin_orbit_eV": 1.64, "least_direct_gap_with_spin_orbit_eV": 1.64}, "ground_state": {"method": "r²SCAN+rVV10", "program": "dft", "energy_above_hull_meV_per_atom": 0, "band_gap_eV": 1.66, "band_gap_with_spin_orbit_eV": 1.3, "magnetic_order": "none"}, "run_times": {"this_property": ["HSE06 single point with band energies (10 atoms, 48 k-points, bands at 4 k-points): 31 s on 16 vCPUs (Intel Xeon).", "HSE06 single point (10 atoms, 16 k-points): 12 s on 16 vCPUs (Intel Xeon).", "HSE06+SOC single point (10 atoms, 16 k-points): 77 s on 16 vCPUs (Intel Xeon).", "Together these used 32 vCPU-minutes."]}}